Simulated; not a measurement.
{"formula": "TlBa2YCu2O7", "space_group": "P4/mmm", "property": "infrared spectrum", "method": {"name": "r²SCAN, from the harmonic vibrations at Γ and the Born charges, with those charges from Berry phases, and with the electronic permittivity in HSE06", "program": "dft", "known_error": "In our tests of r²SCAN on 200 measured infrared and Raman lines of 41 crystals, half of the frequencies were within 1.6% and nine in ten within 7%, soft ones worst, but no intensity was compared with a measurement; none of those tests was on a magnet."}, "notes": ["In our tests HSE06's electronic permittivity was 5% below the measured one in MnO, and 7 to 25% below PBEsol+U's in four oxides.", "By symmetry, the optical modes are 4A1g + B1g + 5Eg, seen in Raman spectra alone; 6A2u + 7Eu, seen in infrared spectra alone; and B2u, seen in neither.", "Only a few kinds of bond are examined in naming a mode's motion, so it may also stretch others.", "The lines are at their harmonic, transverse frequencies, and a negative one is imaginary. Stability away from Γ wasn't calculated. Intensities are areas, averaged over directions and for a mole of the formula as it's written. A relative one has the largest as 100, and is null where symmetry forbids the line. Brackets give the direction of the field that is absorbed. Only the main shares of the kinetic energy are given.", "The values leave out spin–orbit coupling.", "The remaining notes are on the crystal's structure and ground state.", "r²SCAN can choose the wrong magnetic order, or give one to a crystal that really has none."], "caution": "Some of these results are doubtful; see the notes after them.", "structure": {"cell": {"a": 3.842, "c": 12.591}, "sites": [["Tl", "1a", 0, 0, 0], ["Ba", "2h", 0.5, 0.5, 0.207], ["Y", "1d", 0.5, 0.5, 0.5], ["Cu", "2g", 0, 0, 0.3737], ["O", "1c", 0.5, 0.5, 0], ["O", "2g", 0, 0, 0.1649], ["O", "4i", 0, 0.5, 0.3865]], "relaxed_in": "r²SCAN", "starting_structure": "a calculated one from the Materials Project"}, "values": {"infrared_active_lines": 13, "strongest_line_cm-1": null, "as_calculated_for_the_unstable_structure": {"strongest_line_cm-1": 593, "its_intensity_km_per_mol": 2014, "total_intensity_km_per_mol": 8720, "highest_polar_longitudinal_frequency_cm-1": 656, "lines": [{"frequency_cm-1": -141, "symmetry": "Eu (⊥ c)", "relative_intensity": 75, "raman_active": false, "kinetic_energy": "O 78%, Tl 21%"}, {"frequency_cm-1": 63, "symmetry": "Eu (⊥ c)", "relative_intensity": 1, "raman_active": false, "kinetic_energy": "Tl 32%, Y 24%, Cu 21%"}, {"frequency_cm-1": 67, "symmetry": "Eg", "relative_intensity": null, "raman_active": true, "kinetic_energy": "Ba 86%"}, {"frequency_cm-1": 83, "symmetry": "A2u (∥ c)", "relative_intensity": 0, "raman_active": false, "kinetic_energy": "Cu 41%, Tl 34%"}, {"frequency_cm-1": 101, "symmetry": "Eu (⊥ c)", "relative_intensity": 10, "raman_active": false, "kinetic_energy": "Ba 58%, Tl 21%"}, {"frequency_cm-1": 128, "symmetry": "A1g", "relative_intensity": null, "raman_active": true, "kinetic_energy": "Cu 93%"}, {"frequency_cm-1": 135, "symmetry": "Eg", "relative_intensity": null, "raman_active": true, "kinetic_energy": "Cu 68%, O 23%"}, {"frequency_cm-1": 140, "symmetry": "A2u (∥ c)", "relative_intensity": 11, "raman_active": false, "kinetic_energy": "Ba 58%, Tl 26%"}, {"frequency_cm-1": 140, "symmetry": "A1g", "relative_intensity": null, "raman_active": true, "kinetic_energy": "Ba 94%"}, {"frequency_cm-1": 183, "symmetry": "Eu (⊥ c)", "relative_intensity": 21, "raman_active": false, "kinetic_energy": "Y 57%, Cu 33%"}, {"frequency_cm-1": 192, "symmetry": "B2u", "relative_intensity": null, "raman_active": false, "kinetic_energy": "O 100%"}, {"frequency_cm-1": 201, "symmetry": "A2u (∥ c)", "relative_intensity": 4, "raman_active": false, "kinetic_energy": "Y 47%, Cu 32%, O 17%"}, {"frequency_cm-1": 240, "symmetry": "Eg", "relative_intensity": null, "raman_active": true, "kinetic_energy": "O 95%"}, {"frequency_cm-1": 258, "symmetry": "Eu (⊥ c)", "relative_intensity": 35, "raman_active": false, "kinetic_energy": "O 96%"}, {"frequency_cm-1": 313, "symmetry": "A2u (∥ c)", "relative_intensity": 79, "raman_active": false, "kinetic_energy": "O 71%, Y 24%"}, {"frequency_cm-1": 336, "symmetry": "B1g", "relative_intensity": null, "raman_active": true, "kinetic_energy": "O 100%"}, {"frequency_cm-1": 347, "symmetry": "Eu (⊥ c)", "relative_intensity": 77, "raman_active": false, "kinetic_energy": "O 84%"}, {"frequency_cm-1": 374, "symmetry": "Eg", "relative_intensity": null, "raman_active": true, "kinetic_energy": "O 88%"}, {"frequency_cm-1": 406, "symmetry": "A2u (∥ c)", "relative_intensity": 3, "raman_active": false, "kinetic_energy": "O 93%"}, {"frequency_cm-1": 433, "symmetry": "A1g", "relative_intensity": null, "raman_active": true, "kinetic_energy": "O 98%"}, {"frequency_cm-1": 468, "symmetry": "A1g", "relative_intensity": null, "raman_active": true, "kinetic_energy": "O 98%"}, {"frequency_cm-1": 541, "symmetry": "A2u (∥ c)", "relative_intensity": 16, "raman_active": false, "kinetic_energy": "O 87%"}, {"frequency_cm-1": 585, "symmetry": "Eg", "relative_intensity": null, "raman_active": true, "kinetic_energy": "O 87%", "motion": "stretches Cu–O"}, {"frequency_cm-1": 593, "symmetry": "Eu (⊥ c)", "relative_intensity": 100, "raman_active": false, "kinetic_energy": "O 87%", "motion": "stretches Cu–O"}]}}, "ground_state": {"method": "r²SCAN", "program": "dft", "energy_above_hull_meV_per_atom": 0, "magnetic_order": "antiferromagnetic"}, "notes_on_the_results": {"notes": ["No line or strength counts as a value, since the structure is unstable.", "The Born charges, as means over directions and each element's atoms, are 3.17 for Tl, 2.72 for Ba, 4.00 for Y, 1.93 for Cu and −2.35 for O. A line's dipole needn't follow from the mean Born charges, since their principal values run from 0.85 to 2.47 for Cu and from −3.04 to −1.94 for O.", "An imaginary frequency means that in r²SCAN the crystal would distort along that vibration. Moving the atoms along the vibration at 141i cm⁻¹ would lower the space group to Amm2 or Pmm2, or further, depending on how its components are combined.", "The remaining notes are on the crystal's structure and ground state.", "Without a U, the gap in r²SCAN of a compound with moments on an open d shell can be several times too narrow."]}, "run_times": {"this_property": ["r²SCAN finite-difference Γ-point phonons with their ground state (26 atoms, 64 k-points, spin-polarised): 6.2 min on 16 vCPUs (AMD EPYC).", "r²SCAN single point with Berry-phase polarisation, 19 runs (26 atoms, 147 k-points, spin-polarised): 22 to 81 s each on 16 vCPUs, summing to 13 min.", "HSE06 single point (26 atoms, 32 k-points, spin-polarised): 78 s on 16 vCPUs (AMD EPYC).", "HSE06 DFPT permittivity and Born charges with their ground state (26 atoms, 32 k-points, further k-points of its own for the field's response, spin-polarised): 8.9 min on 32 vCPUs (AMD EPYC).", "Together these used 10 vCPU-hours."]}}